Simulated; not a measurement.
{"formula": "CsInNpCl6", "space_group": "P312", "property": "refractive index and optical absorption", "method": {"name": "r²SCAN+rVV10 by independent particles, moved to HSE06's gap, without excitons, local fields, phonons or spin–orbit coupling", "program": "dft", "known_error": "We have no test on magnets, and in our tests on 54 other crystals with direct gaps over 1.2 eV, it missed the refractive index measured below the gap by 3% on average."}, "notes": ["In a magnet one shift for all transitions is crude, and those within an ion's own shell, which colour many such crystals, are missing. With Np, spin–orbit coupling could lower the edge by anything from almost nothing to about 1.2 eV, and no value from this spectrum is corrected for that. If p, d or f levels of Np form a band edge, spin–orbit coupling mixes them, which can brighten a weak or forbidden transition, though not one that parity forbids, and can shrink the spread between polarisations. r²SCAN+rVV10 misplaces the f levels of Np, so the transitions from or to them are unreliable.", "Spin–orbit coupling, which is left out, splits a partly filled f shell, and may change the gap and this spectrum markedly.", "The onsets share the error of HSE06's gap. We have no test on such magnets, and in our tests on four magnetic dioxides of actinides HSE06 missed the measured gap by 0.3 eV on average.", "The remaining notes are on the crystal's structure and ground state.", "A partly filled 5f shell has several states in r²SCAN, and a calculation can end in one that is up to 0.1 eV per atom above the lowest, with another gap and another ranking of the magnetic orders.", "The ground state's moments on neptunium are the spins alone, without the orbital moments that spin–orbit coupling brings. The real moments on neptunium, and their order, may be quite different, or they may vanish.", "r²SCAN puts the filled 5f levels of neptunium too high and the empty ones too low, so the real gap may be much wider than r²SCAN's, as it was by 1.5 to 2 eV in our tests of three dioxides.", "r²SCAN+rVV10 can choose the wrong magnetic order, or give one to a crystal that really has none."], "caution": "Some of these results are doubtful; see the notes after them.", "structure": {"cell": {"a": 7.78, "c": 6.444}, "sites": [["Cs", "1a", 0, 0, 0], ["In", "1d", "1/3", "2/3", 0.5], ["Np", "1f", "2/3", "1/3", 0.5], ["Cl", "6l", 0.4005, 0.0468, 0.7299]], "relaxed_in": "r²SCAN+rVV10", "starting_structure": "a calculated one from the Alexandria database"}, "values": {"refractive_index_at_long_wavelengths": 1.77, "electronic_permittivity": 3.12, "refractive_index_at_589_nm": 1.87, "refractive_index_at_589_nm_by_polarisation": {"across c": 1.93, "along c": 1.75}, "birefringence_at_long_wavelengths": 0.091, "birefringence_at_589_nm": 0.181, "abbe_number": null, "onset_of_direct_absorption_at_1_per_μm_eV": 2.38, "onset_above_band_gap_eV": 0.02, "onset_of_direct_absorption_at_10_per_μm_eV": 2.49, "direct_absorption_at_589_nm_per_μm": 0, "efficiency_of_an_ideal_solar_cell_0.5_μm_thick_by_direct_absorption_percent": 8.6}, "ground_state": {"method": "r²SCAN+rVV10", "program": "dft", "energy_above_hull_meV_per_atom": 151, "magnetic_order": "ferromagnetic", "kind_of_order_is_decided_in_this_method": false}, "notes_on_the_results": {"notes": ["Every transition is moved up by 1.03 eV, which makes the least direct gap 2.38 eV, as in HSE06. That is also its band gap, to within 0.02 eV.", "The transition across r²SCAN+rVV10's least direct gap, at A, is weak: its Kane energy 2|p|²/m is 0.14 eV, as a mean over polarisations (0.20 across c and 0.01 along c). That is summed over the 3 transitions within about 0.03 eV of the lowest. The first transition at that point whose mean Kane energy is 1 eV or more lies 2.97 eV higher.", "Some polarisation reaches 1 per μm at 2.38 eV, but from 3.83 to 4.21 eV none does, and only at 4.24 eV do they all. By axis, it is first reached at 2.38 eV across c and 4.21 eV along c. In between, the strongest absorption falls back to 0.00 per μm, at 4.03 eV.", "Up to 9 eV, the mean ε₂, smoothed by 0.1 eV, has 8 peaks, of which the lowest in energy and the most prominent are 1.2 at 2.5 eV, 3.5 at 5.4 eV, 6.2 at 6.1 eV and 3.8 at 8.2 eV.", "The mean index doesn't rise from 656 nm to 486, where it is 1.83 and 1.72, so it has no Abbe number.", "Sunlight (AM1.5G) offers 8.0 mA/cm² above the band gap of 2.36 eV, of which a film 500 nm thick on a mirror, with no reflection at its front, absorbs 4.6. With only the radiative loss of a perfect absorber with that gap, a film's efficiency would be 8.6%.", "A weaker band lies below the main absorption, and the onset at 1 per μm may be either's.", "The remaining notes are on the crystal's structure and ground state.", "The magnetic order is undecided, since the lowest states are too close to rank with confidence.", "The gap depends on the order: in r²SCAN+rVV10 and on the same k-points, another state, with opposed spins and no net moment, has a gap that is 0.07 eV wider."]}, "run_times": {"this_property": ["HSE06 single point with band energies, 2 runs (9 atoms, 24 k-points, bands at 1 k-point, spin-polarised): 65 s to 1.7 min each on 16 vCPUs (AMD EPYC).", "PBEsol+U single point, 6 runs (9 atoms, 12 k-points, spin-polarised): 11 to 70 s each on 4 vCPUs (AMD EPYC), summing to 4.1 min.", "PBEsol+U search for the lowest filling of the orbitals (9 atoms, 12 k-points, spin-polarised, light settings): 2.3 min on 4 vCPUs (AMD EPYC).", "r²SCAN+rVV10 single point with independent-particle optics, 2 runs (9 atoms, 150 k-points, spin-polarised): 42 s (1 k-point for the optics, 28 empty bands) and 3.7 min (70 empty bands, k·p interpolation between the k-points) on 16 vCPUs (AMD EPYC).", "Together these used 2.4 vCPU-hours."]}}